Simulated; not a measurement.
{"film": "ZrAl3", "face": "D0₂₃-ZrAl₃(110)", "precursor": "Zr(CH3O)(MeCp)2(CH3)", "co_reactants": ["AlI3", "H2"], "abbreviations": {"MeCpH": "1-methylcyclopentadiene, C6H8", "MeCp": "methylcyclopentadienyl, C6H7"}, "about": "A calculated cycle of thermal atomic layer deposition (ALD), in growth on one face of the film itself, so it says nothing of nucleation on another material. Its values are calculated, and use a measurement only where they say so. The precursor and the process may never have been tried, and volatility wasn't calculated. * marks an adsorbed species, (g) a gas and (s) a solid. Formulas show which atoms are joined, and no multiple bonds.", "caveat": "In rev-vdW-DF2's tests of this slab with Cl, CO and an adatom, a finer k-mesh than the energies' moved an energy of adsorption by up to 0.03 eV (1.9%), a wider cell (where the site was the same) by 0.01 eV (0.7%), and more held layers by 0.05 eV (3.6%), where the percentages are of those energies' mean size. The film is taken to be this form of the crystal, though it may grow in another, or be amorphous.", "series": ["Thermal ALD on D0₂₃-ZrAl₃(110) with AlI3 and then H2, in which the metal's precursor changes", "Thermal ALD on D0₂₃-ZrAl₃(110) from Zr(CH3O)(MeCp)2(CH3), in which the co-reactant changes", "Thermal ALD from Zr(CH3O)(MeCp)2(CH3) and AlI3 and then H2, in which the film or its face changes"], "conditions": "Zr(CH3O)(MeCp)2(CH3) at 10 Pa for 2 s, then AlI3 at 100 Pa for 10 s, then H2 at 100 Pa for 10 s, each followed by 5 s in vacuum. Single AlI3 units are in equilibrium with larger molecules, which are taken to land as such units with no barrier.", "method": {"slab": "The slab was cut from the crystal at rev-vdW-DF2's lattice (a = 4.007, c = 17.296 Å), and is 8.6 Å thick, with its lowest 57% of atoms held and Al outermost. In rev-vdW-DF2 it had the lowest surface energy of 26 endings of 5 low-index faces that aren't polar, each in its smallest cell, at chemical potentials midway between those of the film's equilibria with its two neighbouring solids.", "dft": "Plane-wave PAW DFT in our DFT code. Each adsorbed fragment and each step was calculated alone on a slab about 11 to 14 Å wide. Learned potentials proposed poses and paths, and rev-vdW-DF2 gave the structures and the adsorbates' harmonic vibrations. r²SCAN+rVV10, optB88-vdW and RPBE are single points on those. optB88-vdW is close kin to rev-vdW-DF2, so their agreement shows little. RPBE has no dispersion, and can leave a molecule unbound on those structures, which acts as a false barrier to its landing, so its kinetics means little for bulky precursors.", "network": "The steps were listed by rule: the loss of each ligand, the scissions of small fragments, chosen transfers of H and of ligands, and the ways to volatile products. A step outside that list may be faster. A metal complex or silane that any of our cycles doses is taken only in the pose in which it lands, even where a step makes it on the face. Some have a form that is lower by 0.2 to about 2 eV, so such a step can be far too slow. A larger ligand breaks down only by the one or two routes that a rough search with the learned potential PET-MAD found easiest, and takes H in one order. That choice matters: for one Ru precursor, adding other cycles' carbon fragments cut the growth 7 to 600 times, and the precursor's own deposition thousands of times. The co-reactant by itself runs on all this cycle's steps, which depend on the precursor's ligands, so its own deposit, and whether growth counts as self-limited, can differ greatly between cycles on one face.", "rates": "Harmonic transition-state theory, on the adsorbates' own modes less a saddle's lowest, with those under 50 cm⁻¹ raised to that, and ideal gases with their full entropy. There's no tunnelling, and equivalent paths count once. Diffusion and a molecule's landing in its adsorbed state are assumed to have no barrier. An atom joins or leaves a solid, with no barrier, as a bare adatom. On a flat face a lone one usually lies well above the solid, so the last ligand may leave more easily at a real step or island. A metal atom can also do so with one of the face's O, as at a kink, and in a further run with one halogen. Either can give etching, which may or may not be real. Where DFT's layers of a compound film's own elements, or of Al or Zn, gather into islands, atoms also pass straight between those and the solids, which can speed etching as well as growth, though a step's values are a lone adatom's. Other atoms first have to leave theirs.", "simulation": "Our own mean-field rate equations, with 15 sites a nm² and nothing fitted to measurements, ran from the clean face for up to 100 cycles. Residues can go on building up for thousands, so even a growth that isn't marked as still changing may later fall, or stop. By-products never return, one with a metal, Si or B but no C or H leaves no faster than its vapour pressure in that functional allows (where it isn't also a reactant, and the calculated solids and 100 Pa of O2 can make it up; RPBE's is often many powers of ten above the others', and can give false etching), and the face keeps its structure. In a cycle, residues stay on top and block the face, and a solid that their chemical potentials favour is only noted. The precursor was also run by itself, on the steps that all its cycles on this face share, and once more with its metal's carbides, nitrides, oxides and phosphides free to grow and one atomic layer of the film within reach. Any carbon of its own can also become graphite, with no barrier, in a third such run, and in no other. In those three its own O, and its N except on a nitride, are crowded as its other fragments are. No other solid has a surface of its own, so the model can miss the growth of an oxide that ends a real window. The cycles ended sooner only where they repeated exactly, or were very slow to integrate. Any others are marked as still changing if their deposit varied by over 5% plus 0.005 atoms a nm² in the last 30, unless they swing. A swing's mean can depend on the time steps. The metal and each calculated compound of the film's two elements can grow, with no barrier to nucleation or to mixing, though a bare metal atom reaches a compound only through its pure solid, and one atomic layer of the earlier film can react in each cycle, or in the whole of a reactant's run by itself. Many windows rest on that depth. Bare foreign adatoms that are under 1e-20 a site name no solid, unless the face also holds islands of them, or bare carbon chains.", "crowding": "A fragment's binding weakens as in DFT's layers of it, or of one with the same two or more atoms other than H, and steeply beyond the densest, which a small cell can make too sharp for a large ligand. Any other, and NH3, is raised by the layer's spreading pressure times its van der Waals footprint, and if it's volatile by at most its binding. Any attraction in DFT's layers is left out, unless single atoms gather into islands. A gas with a calculated vapour pressure counts as volatile above 1e-4 Pa, a sharp switch that can itself start or stop the growth. Only this cycle's own layers lend their curves, so another cycle on this face may crowd the same fragment differently. A molecule that may lie on top of the layer takes almost no room, so one that evaporates slowly can pile up past a layer. A metal complex's saddle is raised as its reactants are, and any other by the mean of its two sides. There are no hydrogen bonds between unlike species, so NH3 and H2O are hindered too much. In 5678 of our rev-vdW-DF2 calculations of a fragment or a saddle in a layer of another, made after this rule was chosen, the mean rise was 0.52 eV, and 0.80 eV by this rule, whose mean error was 0.50 eV (77% of the rises' mean size). 40% of those layers were of O, CO, Cl or F, and 75% on pure metals. A full layer can jam, since a step's products need their whole size in it, which can give a false lack of growth. Growth can be very sensitive to those sizes: making one residue 7% smaller cut one cycle's a hundredfold, and giving fragments that differ only in H their own sizes, in place of one, moved some onsets by over 200 K, in several functionals alike. The model also assumes that H crowds only H, that bare metal atoms crowd only each other, that a co-reactant's own O, N, halogen, Si, B, Al or Zn species crowd only each other (but for O beside a halide or oxide precursor), and that all the rest crowd each other. In DFT's layers those groups do crowd each other. The assumption stands in for a real layer's defects and for reactions on top of it, so the groups' amounts can add up to more than a real face holds. One further run has a single group. Where a layer was calculated in two cells, and its lone fragment binds more strongly in the wider one than in the narrower, that gain is left out, as is any smaller repulsion."}, "checks_against_measurements": ["This model missed our pass mark against published processes (70% of each outcome right, and temperatures within 50 K, better than guessing their median and 75% in order). So did an earlier version, whose cases guided its changes. It ran at its own doses, on flat faces, and is fitted to no case, but wasn't built blind to any. Growth counted, self-limited or not, at any temperature that the paper tried, unless one foreign solid stayed favoured. The figures are rev-vdW-DF2's. Its new cases are too few for a pass. Of 6 processes that grew the metal, it grew it in 3, but all of those are just old cases with one more dose. In 6 that grew an oxide or a nitride, it grew no metal, but nothing else either. For 7 precursors, its temperatures of decomposition were a mean 219 K from the published ones (42% of the absolute temperature; +162 K with its sign), or 120 K (23%; +40 K) if their carbon can become graphite, against 85 K for guessing their median. Many of the published ones are only upper bounds, and one is disputed. On the old cases, which are no test of the changes, it grew the metal in 19 of the 24 that did (RPBE in 4, and rev-vdW-DF2 in 2 if every adsorbate crowds every other), and wrongly in 3 of the 11 that didn't. It was off by 78 K (16%; +58 K) in 18 lowest reported temperatures of growth, against 47 K for guessing, and by 267 K (50%; +255 K) in 8 of decomposition, or 126 K (24%; +37 K) with graphite, against 86 K. Temperatures outside 50 to 650 °C count as those ends, and without graphite 9 of the 15 precursors didn't decompose below 650 °C. Most of the processes that grew the metal burn the ligands of Ru, Rh or Ir, and none confirms the model's growth from a chloride, or of a silicide or an aluminide.", "The model also missed our pass mark on published processes for Co, Cu, Ni, Pt, W and four nitrides, with no silicide or aluminide among them. They were listed beforehand, but the model was then changed after runs on closely related cycles, and a few weren't calculated. In rev-vdW-DF2 it grew the metal in 13 of 15 that did (7 if every adsorbate crowds every other, and 4 in RPBE), though two of those were only a Cu precursor's own decomposition. The count stayed at 13 until more of nitrogen's steps were added, which made it 14, but that came after these results had been seen, so the gain is no test. It grew the metal in just 2 of 12 more that had been set aside as poorer tests. It grew a conducting nitride in 2 of 10 that did, and only from 450 °C. Of 28 that gave an oxide, another nitride or nothing, it wrongly grew the conductor in 11 (4 with that crowding), and nothing in 14. With O₂ or O₃ as the only co-reactant, all 12 processes of Co, Cu, Ni and W really gave oxides, but it gave the metal in 7. It was off by a mean 122 K (23% of the absolute temperature; +89 K with its sign) in 11 lowest reported temperatures of growth, most of all on the nitrides, against 79 K for guessing their median. In 11 temperatures of decomposition, many only bounds and none on Cu or Ni, it was off by 264 K (51%; +264 K), or 135 K (26%; +84 K) with graphite, against 66 K. Those figures count as 650 °C the 2 that didn't grow below that, and the 7 that didn't decompose (1 with graphite).", "Against the tabulated enthalpies of 26 whole reactions of 12 precursors (halides, carbonyls and RuO₄), for each molecule of precursor, the mean absolute error was 1.57 eV (47% of the mean size) in rev-vdW-DF2, 1.59 (47%) in r²SCAN+rVV10, 1.94 (57%) in optB88-vdW and 1.76 (52%) in RPBE. Every one was too far uphill in every method, so the methods' spread doesn't show this error. VASP repeated three of them in all but RPBE, and was a further 0.05 to 0.36 eV uphill (2% to 13% of the error). In rev-vdW-DF2, 93 differences between them of over 0.3 eV (5.1 on average) were 15% off, and 95% had the right sign. So rev-vdW-DF2 missed our pass mark (0.5 eV and 15%). For 3 that burn two precursors' ligands, the mean absolute error was 5.53 eV (8.9% of the mean size) in rev-vdW-DF2, 4.46 (7.1%) in r²SCAN+rVV10, 5.67 (9.1%) in optB88-vdW and 4.88 (7.8%) in RPBE. So rev-vdW-DF2 missed our pass mark (the same).", "Against 15 barriers of small molecules on Ru, Rh, Ir and NiAl, derived from measurements (three are those of functionals that match molecular beams, one of them RPBE), the mean absolute error was 0.41 eV (46% of the mean size) in rev-vdW-DF2, 0.50 (55%) in r²SCAN+rVV10, 0.35 (39%) in optB88-vdW and 0.16 (18%) in RPBE. On average rev-vdW-DF2 put the 7 from the gas 0.56 eV (77%) too low, the 5 splittings on the surface 0.29 eV (31%) too low and the 3 recombinations 0.28 eV (22%) too high. In rev-vdW-DF2, 29 differences between them of over 0.2 eV (0.87 on average) were 58% off, and 86% had the right sign. So rev-vdW-DF2 missed our pass mark (0.2 eV and 25%, with differences under 50% off and 85% right in sign). RPBE met it. Trends between faces are barely tested. No measured case had a halogen, a precursor or a large ligand, or was on Mo or a silicide.", "Against 9 binding energies of H, O and small molecules on Ru, Rh and Ir, derived from measurements, the mean absolute error was 0.33 eV (29% of the mean size) in rev-vdW-DF2, 0.49 (43%) in r²SCAN+rVV10, 0.33 (29%) in optB88-vdW and 0.29 (25%) in RPBE. In rev-vdW-DF2, all of them were too strong. RPBE's error is mostly that of NH₃ and two alkanes, which it binds too weakly or not at all. In rev-vdW-DF2, 7 differences between them of over 0.2 eV (0.61 on average) were 25% off, and 100% had the right sign. So rev-vdW-DF2 missed our pass mark (0.2 eV and 25%, with differences under 50% off and 85% right in sign). Trends between faces are barely tested. No measured case had a halogen, a precursor or a large ligand, or was on Mo or a compound."], "this_network": {"fragments": 106, "steps": {"with a saddle": 153, "with no saddle on their lowest proposed path": 10, "with an estimated top": 3, "dropped, since a fragment of theirs falls apart by itself": 1, "left out for want of a value": 1}, "layers": 15, "left_out": ["AlI* + H* → Al* + HI*"]}, "how_steps_are_given": "Each functional's list is the reaction energy and the barrier (electronic, in eV), and log10 of the rate constant per second at 200, 300 and 400 °C. All are for the bare face, and count from reactants that lie apart, so crowding changes them. A rate is the constant times each reactant's coverage, and a landing's is for one site at its dose's pressure. The bonds and the prefactor are rev-vdW-DF2's, and the prefactor goes with the electronic barrier at 300 °C. The lists of fastest steps rank only scissions, chosen transfers and desorption, and not additions or most other reverse steps, which may be faster.", "cycle": {"simulation": "rev-vdW-DF2's at 400 °C", "outcome": "etching, with solid C favoured; a dose converts or removes nearly all of the main solid within reach, so the amounts may depend on that assumed depth", "route": "A closed route for one unit of film, which doesn't run at any useful rate. It's pieced together from the commonest steps in any of that simulation's cycles, with a preference for taking up a co-reactant and for ordinary by-products.", "net": {"reaction": "Zr(CH3O)(MeCp)2(CH3)(g) + 5/2 [AlI3]2(g) + 9/2 H2(g) → ZrAl3(s) + Al(MeCp)(g) + Al(CH3)I2(g) + cyclo[C(CH2)CHCHCHCH](g) + CO(g) + 13 HI(g)", "electronic energy, and free energy at 200, 300 and 400 °C with each gas at 1 bar, in eV": {"rev-vdW-DF2": [19.46, 11.94, 10.6, 9.27], "r²SCAN+rVV10": [21.11, 13.6, 12.25, 10.92], "optB88-vdW": [20.44, 12.93, 11.58, 10.26], "RPBE": [17.32, 9.81, 8.46, 7.14]}, "agreement": "The functionals agree on the sign at 300 °C, where they differ by up to 3.79 eV, or 35% of its mean size."}, "doses": [{"dose": "Zr(CH3O)(MeCp)2(CH3)", "sum": "7/3 ZrAl3(s) + Zr(CH3O)(MeCp)2(CH3)(g) + 2 I* → 5/3 Zr2Al3(s) + Al(MeCp)(g) + Al(CH3)I2(g) + cyclo[C(CH2)CHCHCHCH](g) + 2 H2(g) + 1/2 C2* + O*", "steps": [{"step": "Zr(CH3O)(MeCp)2(CH3)(g) → Zr(CH3O)(MeCp)2(CH3)*", "rev-vdW-DF2": [-1.31, 0.0, 3.7, 3.6, 3.6], "r²SCAN+rVV10": [-1.42, 0.0, 3.7, 3.6, 3.6], "optB88-vdW": [-1.47, 0.0, 3.7, 3.6, 3.6], "RPBE": [0.22, 0.22, -6.5, -5.9, -5.4]}, {"step": "Zr(CH3O)(MeCp)2(CH3)* → Zr(CH3O)(MeCp)2* + CH3*", "rev-vdW-DF2": [-0.73, 0.44, 8.7, 9.4, 10.0], "r²SCAN+rVV10": [-0.66, 0.48, 8.2, 9.0, 9.6], "optB88-vdW": [-0.71, 0.47, 8.3, 9.2, 9.8], "RPBE": [-0.73, 0.58, 7.1, 8.2, 8.9], "bonds_at_the_saddle": "Zr–C 3.28 Å", "log10_prefactor": 13.3}, {"step": "Zr(CH3O)(MeCp)2* → Zr(CH3O)(MeCp)* + (MeCp)*", "note": "Its lowest proposed path had no saddle. Any further barrier is the height of a pose on that path over the lowest one.", "rev-vdW-DF2": [-0.26, 0.59, 8.0, 9.1, 9.9], "r²SCAN+rVV10": [-0.3, 0.57, 8.2, 9.3, 10.1], "optB88-vdW": [-0.16, 0.71, 6.7, 8.1, 9.0], "RPBE": [-0.29, 0.88, 4.9, 6.5, 7.7], "log10_prefactor": 14.3}, {"step": "Zr(CH3O)(MeCp)* → Zr(MeCp)* + CH3O*", "rev-vdW-DF2": [-0.09, 0.82, 4.3, 5.8, 6.9], "r²SCAN+rVV10": [-0.08, 0.93, 3.1, 4.8, 6.0], "optB88-vdW": [-0.08, 0.83, 4.2, 5.7, 6.8], "RPBE": [-0.27, 0.74, 5.1, 6.5, 7.5], "bonds_at_the_saddle": "Zr–O 3.01 Å", "log10_prefactor": 13.0}, {"step": "Zr(MeCp)* → Zr(cyclo[C(CH2)CHCHCHCH])* + H*", "rev-vdW-DF2": [0.27, 0.93, 3.8, 5.2, 6.3], "r²SCAN+rVV10": [0.26, 1.0, 3.0, 4.6, 5.7], "optB88-vdW": [0.31, 1.0, 3.0, 4.6, 5.8], "RPBE": [0.44, 1.11, 1.8, 3.7, 4.9], "bonds_at_the_saddle": "C–H 1.66 Å", "log10_prefactor": 13.4}, {"step": "Zr(cyclo[C(CH2)CHCHCHCH])* → Zr* + cyclo[C(CH2)CHCHCHCH]*", "rev-vdW-DF2": [1.98, 2.56, -13.9, -9.3, -6.0], "r²SCAN+rVV10": [2.1, 2.77, -16.2, -11.2, -7.6], "optB88-vdW": [1.94, 2.48, -13.1, -8.6, -5.4], "RPBE": [2.01, 2.68, -15.2, -10.3, -6.9], "bonds_at_the_saddle": "Zr–C 3.39 Å", "log10_prefactor": 13.2}, {"step": "cyclo[C(CH2)CHCHCHCH]* → cyclo[C(CH2)CHCHCHCH](g)", "rev-vdW-DF2": [1.98, 1.98, -3.5, 0.1, 2.5], "r²SCAN+rVV10": [2.1, 2.1, -4.8, -1.0, 1.6], "optB88-vdW": [1.96, 1.96, -3.3, 0.2, 2.7], "RPBE": [0.99, 0.99, 7.0, 8.7, 9.9], "log10_prefactor": 17.4}, {"step": "CH3O* → CH3* + O*", "rev-vdW-DF2": [-0.94, 1.37, 0.2, 2.6, 4.4], "r²SCAN+rVV10": [-0.96, 1.4, 0.0, 2.4, 4.2], "optB88-vdW": [-1.06, 1.27, 1.3, 3.5, 5.1], "RPBE": [-0.88, 1.46, -0.7, 1.9, 3.7], "bonds_at_the_saddle": "C–O 2.11 Å", "log10_prefactor": 14.7}, {"step": "CH3* → CH2* + H*", "rev-vdW-DF2": [-0.19, 1.27, -0.1, 2.0, 3.5], "r²SCAN+rVV10": [-0.21, 1.28, -0.2, 1.9, 3.4], "optB88-vdW": [-0.19, 1.35, -0.9, 1.3, 2.9], "RPBE": [-0.04, 1.44, -1.8, 0.6, 2.3], "bonds_at_the_saddle": "C–H 1.62 Å", "log10_prefactor": 13.2}, {"step": "CH2* → CH* + H*", "rev-vdW-DF2": [0.4, 1.18, 2.0, 3.9, 5.3], "r²SCAN+rVV10": [0.32, 1.28, 0.9, 3.1, 4.6], "optB88-vdW": [0.4, 1.22, 1.6, 3.6, 5.0], "RPBE": [0.58, 1.36, 0.1, 2.4, 4.0], "bonds_at_the_saddle": "C–H 1.75 Å", "log10_prefactor": 14.3}, {"step": "CH* → C* + H*", "rev-vdW-DF2": [0.66, 1.62, -3.1, -0.2, 1.7], "r²SCAN+rVV10": [0.78, 1.88, -5.8, -2.5, -0.2], "optB88-vdW": [0.62, 1.62, -3.0, -0.2, 1.8], "RPBE": [0.76, 1.75, -4.4, -1.4, 0.8], "bonds_at_the_saddle": "C–H 1.59 Å", "log10_prefactor": 14.0}, {"step": "2 C* → C2*", "times": "1/2", "rev-vdW-DF2": [-0.29, 1.29, -0.5, 1.9, 3.5], "r²SCAN+rVV10": [-0.22, 1.49, -2.6, 0.1, 2.0], "optB88-vdW": [-0.17, 1.37, -1.3, 1.2, 2.9], "RPBE": [-0.49, 1.21, 0.4, 2.6, 4.1], "bonds_at_the_saddle": "C–C 2.37 Å", "log10_prefactor": 13.2}, {"step": "2 H* → H2*", "times": "2", "note": "Its top is the highest of several saddles.", "rev-vdW-DF2": [0.5, 1.0, 2.9, 4.7, 6.0], "r²SCAN+rVV10": [0.6, 1.1, 1.8, 3.8, 5.2], "optB88-vdW": [0.48, 1.07, 2.1, 4.1, 5.5], "RPBE": [0.38, 1.03, 2.6, 4.5, 5.8], "bonds_at_the_saddle": "H–H 1.08 Å", "log10_prefactor": 13.5}, {"step": "H2* → H2(g)", "times": "2", "rev-vdW-DF2": [0.06, 0.06, 11.4, 11.4, 11.3], "r²SCAN+rVV10": [0.05, 0.05, 11.5, 11.4, 11.4], "optB88-vdW": [0.07, 0.07, 11.3, 11.3, 11.2], "RPBE": [-0.01, 0.0, 12.1, 11.9, 11.8], "log10_prefactor": 11.9}, {"step": "Zr* → Zr(s)", "reaction_energy_eV": {"rev-vdW-DF2": -0.55, "r²SCAN+rVV10": -0.43, "optB88-vdW": -0.56, "RPBE": -0.34}}, {"step": "2/3 ZrAl3(s) → 1/3 Zr2Al3(s) + Al*", "times": "7/2", "reaction_energy_eV": {"rev-vdW-DF2": 0.47, "r²SCAN+rVV10": 0.51, "optB88-vdW": 0.44, "RPBE": 0.42}}, {"step": "Al* + (MeCp)* → Al(MeCp)*", "note": "Its top is the highest of several saddles.", "rev-vdW-DF2": [0.02, 0.65, 5.4, 6.6, 7.5], "r²SCAN+rVV10": [-0.04, 0.72, 4.7, 6.0, 7.0], "optB88-vdW": [0.05, 0.67, 5.2, 6.4, 7.3], "RPBE": [-0.08, 0.69, 5.0, 6.2, 7.2], "bonds_at_the_saddle": "Al–C 2.50 Å", "log10_prefactor": 12.4}, {"step": "Al(MeCp)* → Al(MeCp)(g)", "rev-vdW-DF2": [1.91, 1.91, -2.3, 1.0, 3.4], "r²SCAN+rVV10": [2.24, 2.24, -5.8, -1.8, 0.9], "optB88-vdW": [1.84, 1.84, -1.5, 1.7, 3.9], "RPBE": [1.17, 1.17, 5.5, 7.5, 8.9], "log10_prefactor": 17.8}, {"step": "2/3 Zr(s) + Al* → 1/3 Zr2Al3(s)", "times": "3/2", "reaction_energy_eV": {"rev-vdW-DF2": -0.89, "r²SCAN+rVV10": -1.02, "optB88-vdW": -0.87, "RPBE": -0.86}}, {"step": "Al* + I* → AlI*", "rev-vdW-DF2": [0.43, 0.61, 5.8, 6.9, 7.7], "r²SCAN+rVV10": [0.4, 0.69, 5.0, 6.3, 7.2], "optB88-vdW": [0.41, 0.6, 5.9, 7.0, 7.8], "RPBE": [0.36, 0.62, 5.8, 6.9, 7.7], "bonds_at_the_saddle": "Al–I 3.12 Å", "log10_prefactor": 12.3}, {"step": "AlI* + I* → AlI2*", "rev-vdW-DF2": [-0.06, 0.1, 11.4, 11.6, 11.7], "r²SCAN+rVV10": [0.01, 0.18, 10.5, 10.9, 11.1], "optB88-vdW": [-0.06, 0.1, 11.4, 11.6, 11.7], "RPBE": [0.03, 0.18, 10.6, 10.9, 11.2], "bonds_at_the_saddle": "Al–I 3.10 Å", "log10_prefactor": 12.5}, {"step": "AlI2* + CH3* → Al(CH3)I2*", "rev-vdW-DF2": [0.0, 0.06, 11.2, 11.3, 11.4], "r²SCAN+rVV10": [-0.03, 0.0, 11.9, 11.9, 11.8], "optB88-vdW": [-0.01, 0.08, 11.0, 11.1, 11.2], "RPBE": [0.13, 0.2, 9.7, 10.0, 10.3], "bonds_at_the_saddle": "Al–C 2.52 Å", "log10_prefactor": 11.8}, {"step": "Al(CH3)I2* → Al(CH3)I2(g)", "rev-vdW-DF2": [2.0, 2.0, -2.7, 0.9, 3.3], "r²SCAN+rVV10": [2.08, 2.08, -3.5, 0.2, 2.8], "optB88-vdW": [1.98, 1.98, -2.4, 1.1, 3.6], "RPBE": [1.02, 1.02, 7.8, 9.5, 10.7], "log10_prefactor": 18.5}]}, {"dose": "AlI3", "sum": "5/3 Zr2Al3(s) + 5/2 [AlI3]2(g) + 1/2 C2* + O* → 10/3 ZrAl3(s) + CO(g) + 15 I*", "steps": [{"step": "[AlI3]2(g) → 2 AlI3*", "times": "5/2", "rev-vdW-DF2": [-4.11, 0.0, 3.1, 1.4, 0.2], "r²SCAN+rVV10": [-4.07, 0.0, 4.0, 2.5, 1.1], "optB88-vdW": [-3.98, 0.0, 3.4, 1.7, 0.4], "RPBE": [-2.38, 0.0, -0.9, -1.9, -2.6]}, {"step": "AlI3* → AlI2* + I*", "times": "5", "note": "Its lowest proposed path had no saddle. Any further barrier is the height of a pose on that path over the lowest one.", "rev-vdW-DF2": [-0.28, 0.0, 13.0, 13.1, 13.1], "r²SCAN+rVV10": [-0.32, 0.0, 13.0, 13.1, 13.1], "optB88-vdW": [-0.27, 0.0, 13.0, 13.1, 13.1], "RPBE": [-0.39, 0.0, 13.0, 13.1, 13.1], "log10_prefactor": 13.1}, {"step": "AlI2* → AlI* + I*", "times": "5", "rev-vdW-DF2": [0.06, 0.16, 10.7, 11.0, 11.2], "r²SCAN+rVV10": [-0.01, 0.18, 10.6, 10.9, 11.1], "optB88-vdW": [0.06, 0.16, 10.7, 11.0, 11.2], "RPBE": [-0.03, 0.15, 10.9, 11.1, 11.3], "bonds_at_the_saddle": "Al–I 3.10 Å", "log10_prefactor": 12.4}, {"step": "AlI* → Al* + I*", "times": "5", "rev-vdW-DF2": [-0.43, 0.19, 10.5, 10.8, 11.1], "r²SCAN+rVV10": [-0.4, 0.29, 9.3, 9.9, 10.3], "optB88-vdW": [-0.41, 0.19, 10.4, 10.8, 11.0], "RPBE": [-0.36, 0.25, 9.8, 10.2, 10.6], "bonds_at_the_saddle": "Al–I 3.12 Å", "log10_prefactor": 12.5}, {"step": "1/3 Zr2Al3(s) + Al* → 2/3 ZrAl3(s)", "times": "5", "reaction_energy_eV": {"rev-vdW-DF2": -0.47, "r²SCAN+rVV10": -0.51, "optB88-vdW": -0.44, "RPBE": -0.42}}, {"step": "C2* → 2 C*", "times": "1/2", "rev-vdW-DF2": [0.29, 1.58, -3.4, -0.6, 1.4], "r²SCAN+rVV10": [0.22, 1.71, -4.9, -1.8, 0.4], "optB88-vdW": [0.17, 1.54, -3.0, -0.2, 1.7], "RPBE": [0.49, 1.7, -4.8, -1.7, 0.5], "bonds_at_the_saddle": "C–C 2.37 Å", "log10_prefactor": 13.3}, {"step": "C* + O* → CO*", "note": "Its lowest proposed path had no saddle. Any further barrier is the height of a pose on that path over the lowest one.", "rev-vdW-DF2": [1.55, 1.91, -7.2, -3.6, -1.0], "r²SCAN+rVV10": [1.75, 2.09, -9.1, -5.2, -2.4], "optB88-vdW": [1.76, 2.06, -8.8, -4.9, -2.1], "RPBE": [1.1, 1.78, -5.8, -2.4, 0.0], "log10_prefactor": 13.2}, {"step": "CO* → CO(g)", "rev-vdW-DF2": [1.08, 1.08, 4.8, 6.6, 7.9], "r²SCAN+rVV10": [1.06, 1.06, 5.0, 6.8, 8.1], "optB88-vdW": [1.03, 1.03, 5.3, 7.0, 8.3], "RPBE": [0.66, 0.66, 9.3, 10.3, 11.1], "log10_prefactor": 16.1}]}, {"dose": "H2", "sum": "13/2 H2(g) + 13 I* → 13 HI(g)", "steps": [{"step": "H2(g) → H2*", "times": "13/2", "rev-vdW-DF2": [-0.06, 0.0, 5.8, 5.7, 5.7], "r²SCAN+rVV10": [-0.05, 0.0, 5.8, 5.7, 5.7], "optB88-vdW": [-0.07, 0.0, 5.8, 5.7, 5.7], "RPBE": [0.01, 0.01, 5.8, 5.7, 5.7]}, {"step": "H2* → 2 H*", "times": "13/2", "note": "Its top is the highest of several saddles.", "rev-vdW-DF2": [-0.5, 0.49, 5.4, 6.1, 6.6], "r²SCAN+rVV10": [-0.6, 0.51, 5.2, 6.0, 6.5], "optB88-vdW": [-0.48, 0.59, 4.4, 5.3, 5.9], "RPBE": [-0.38, 0.65, 3.7, 4.7, 5.4], "bonds_at_the_saddle": "H–H 1.08 Å", "log10_prefactor": 10.4}, {"step": "H* + I* → HI*", "times": "13", "rev-vdW-DF2": [1.87, 1.87, -6.7, -3.2, -0.8], "r²SCAN+rVV10": [2.04, 2.04, -8.5, -4.7, -2.1], "optB88-vdW": [1.9, 1.9, -6.9, -3.4, -1.0], "RPBE": [1.81, 1.82, -6.1, -2.8, -0.4], "bonds_at_the_saddle": "I–H 1.78 Å", "log10_prefactor": 13.3}, {"step": "HI* → HI(g)", "times": "13", "rev-vdW-DF2": [0.38, 0.38, 10.7, 11.4, 11.8], "r²SCAN+rVV10": [0.36, 0.36, 11.0, 11.6, 12.0], "optB88-vdW": [0.41, 0.41, 10.5, 11.2, 11.6], "RPBE": [0.03, 0.03, 13.0, 13.1, 13.1], "log10_prefactor": 14.7}]}]}, "competing_reactions": {"fastest_steps_of_each_reactant_and_ligand": {"Zr(CH3O)(MeCp)2(CH3)*": [{"step": "Zr(CH3O)(MeCp)2(CH3)* → Zr(CH3O)(MeCp)2* + CH3*", "values": "as above"}, {"step": "Zr(CH3O)(MeCp)2(CH3)* → Zr(CH3O)(MeCp)2(CH3)(g)", "rev-vdW-DF2": [1.31, 1.31, 7.0, 9.2, 10.7], "r²SCAN+rVV10": [1.42, 1.42, 5.7, 8.2, 9.9], "optB88-vdW": [1.47, 1.47, 5.2, 7.8, 9.5], "RPBE": [-0.22, 0.0, 13.0, 13.1, 13.1], "log10_prefactor": 20.7}, {"step": "Zr(CH3O)(MeCp)2(CH3)* → Zr(CH3O)(MeCp)2(CH2)* + H*", "rev-vdW-DF2": [-0.68, 0.66, 7.1, 8.0, 8.7], "r²SCAN+rVV10": [-0.76, 0.71, 6.5, 7.6, 8.3], "optB88-vdW": [-0.64, 0.72, 6.3, 7.4, 8.2], "RPBE": [-0.36, 0.89, 4.6, 6.0, 7.0], "bonds_at_the_saddle": "C–H 1.53 Å", "log10_prefactor": 13.8}], "AlI3*": [{"step": "AlI3* → AlI2* + I*", "values": "as above"}, {"step": "AlI3* → AlI3(g)", "rev-vdW-DF2": [2.56, 2.56, -9.4, -4.8, -1.6], "r²SCAN+rVV10": [2.6, 2.6, -9.8, -5.2, -2.0], "optB88-vdW": [2.51, 2.51, -8.9, -4.4, -1.3], "RPBE": [1.51, 1.51, 1.8, 4.4, 6.2], "log10_prefactor": 17.7}], "H2*": [{"step": "H2* → H2(g)", "values": "as above"}, {"step": "H2* → 2 H*", "values": "as above"}], "CH3*": [{"step": "CH3* → CH2* + H*", "values": "as above"}, {"step": "CH3* → CH3(g)", "rev-vdW-DF2": [2.19, 2.19, -6.6, -2.8, -0.2], "r²SCAN+rVV10": [2.03, 2.03, -5.0, -1.5, 1.0], "optB88-vdW": [2.19, 2.19, -6.7, -2.8, -0.2], "RPBE": [1.84, 1.84, -3.0, 0.2, 2.4], "log10_prefactor": 16.4}], "(MeCp)*": [{"step": "(MeCp)* → cyclo[C(CH3)CHCCHCH]* + H*", "rev-vdW-DF2": [0.31, 1.25, 1.3, 3.3, 4.7], "r²SCAN+rVV10": [0.33, 1.31, 0.6, 2.7, 4.2], "optB88-vdW": [0.29, 1.35, 0.2, 2.4, 4.0], "RPBE": [0.29, 1.37, 0.0, 2.2, 3.8], "bonds_at_the_saddle": "C–H 1.68 Å", "log10_prefactor": 14.3}, {"step": "(MeCp)* → cyclo[C(CH2)CHCHCHCH]* + H*", "rev-vdW-DF2": [0.3, 1.28, 0.4, 2.4, 3.9], "r²SCAN+rVV10": [0.33, 1.39, -0.8, 1.5, 3.1], "optB88-vdW": [0.32, 1.3, 0.2, 2.3, 3.7], "RPBE": [0.45, 1.47, -1.6, 0.8, 2.5], "bonds_at_the_saddle": "C–H 1.76 Å", "log10_prefactor": 13.7}], "CH3O*": [{"step": "CH3O* → CH3* + O*", "values": "as above"}, {"step": "CH3O* → HCHO* + H*", "rev-vdW-DF2": [0.87, 1.99, -6.6, -3.3, -0.9], "r²SCAN+rVV10": [0.98, 2.09, -7.7, -4.2, -1.7], "optB88-vdW": [0.82, 2.03, -7.1, -3.7, -1.2], "RPBE": [0.85, 2.1, -7.8, -4.3, -1.8], "bonds_at_the_saddle": "C–H 1.74 Å", "log10_prefactor": 14.2}]}, "the_precursor_alone": {"about": "One dose and purge of the precursor on the clean face at 400 °C, in rev-vdW-DF2's simulation.", "gases_given_off_less_taken_up_per_nm2": {"H2(g)": 5.3, "Zr(CH3O)(MeCp)2(CH3)(g)": -1.0, "cyclo[C(CH2)CHCHCHCH](g)": 0.027, "CH4(g)": 0.018, "Al(MeCp)(g)": 0.0056}, "left_on_each_nm2": {"O*": 1.0, "Zr(cyclo[C(CH2)CHCHCHCH])*": 1.0, "cyclo[C(CH)CCCHCH]*": 0.92, "C*": 0.45, "cyclo[CCCCHCH]*": 0.33, "Al*": 0.2}, "one_of_its_routes": "Zr(CH3O)(MeCp)2(CH3)(g) → Zr(cyclo[C(CH2)CHCHCHCH])* + cyclo[C(CH)CCCHCH]* + 2/5 cyclo[CCCCHCH]* + 51/10 H2(g) + O*", "steps": [{"step": "Zr(CH3O)(MeCp)2(CH3)(g) → Zr(CH3O)(MeCp)2(CH3)*", "values": "as above"}, {"step": "Zr(CH3O)(MeCp)2(CH3)* → Zr(CH3O)(MeCp)2* + CH3*", "values": "as above"}, {"step": "Zr(CH3O)(MeCp)2* → Zr(CH3O)(MeCp)* + (MeCp)*", "values": "as above"}, {"step": "Zr(CH3O)(MeCp)* → Zr(MeCp)* + CH3O*", "values": "as above"}, {"step": "Zr(MeCp)* → Zr(cyclo[C(CH2)CHCHCHCH])* + H*", "values": "as above"}, {"step": "(MeCp)* → cyclo[C(CH3)CHCCHCH]* + H*", "values": "as above"}, {"step": "cyclo[C(CH3)CHCCHCH]* → cyclo[C(CH2)CHCCHCH]* + H*", "rev-vdW-DF2": [0.25, 1.15, 1.3, 3.1, 4.5], "r²SCAN+rVV10": [0.27, 1.26, 0.1, 2.2, 3.7], "optB88-vdW": [0.3, 1.11, 1.7, 3.5, 4.8], "RPBE": [0.7, 1.28, -0.1, 2.0, 3.5], "bonds_at_the_saddle": "C–H 2.04 Å", "log10_prefactor": 13.3}, {"step": "cyclo[C(CH2)CHCCHCH]* → cyclo[C(CH2)CCCHCH]* + H*", "rev-vdW-DF2": [-0.14, 0.82, 5.6, 6.9, 7.8], "r²SCAN+rVV10": [-0.13, 0.88, 4.9, 6.3, 7.4], "optB88-vdW": [-0.17, 0.82, 5.5, 6.8, 7.8], "RPBE": [-0.08, 0.9, 4.7, 6.1, 7.2], "bonds_at_the_saddle": "C–H 1.73 Å", "log10_prefactor": 14.1}, {"step": "cyclo[C(CH2)CCCHCH]* → cyclo[C(CH)CCCHCH]* + H*", "rev-vdW-DF2": [0.18, 1.34, 0.5, 2.7, 4.3], "r²SCAN+rVV10": [0.19, 1.4, -0.1, 2.2, 3.9], "optB88-vdW": [0.21, 1.44, -0.5, 1.9, 3.6], "RPBE": [0.34, 1.58, -2.0, 0.7, 2.5], "bonds_at_the_saddle": "C–H 1.52 Å", "log10_prefactor": 14.5}, {"step": "CH3O* → CH3* + O*", "values": "as above"}, {"step": "CH3* → CH2* + H*", "times": "2", "values": "as above"}, {"step": "CH2* → CH* + H*", "times": "2", "values": "as above"}, {"step": "2 CH* → C2H2*", "times": "4/5", "rev-vdW-DF2": [-0.13, 0.97, 2.0, 3.8, 5.0], "r²SCAN+rVV10": [-0.02, 1.27, -1.2, 1.1, 2.8], "optB88-vdW": [-0.02, 1.03, 1.3, 3.3, 4.6], "RPBE": [-0.18, 0.96, 2.1, 3.9, 5.1], "bonds_at_the_saddle": "C–C 2.19 Å", "log10_prefactor": 12.3}, {"step": "C2H2* → CHC* + H*", "times": "4/5", "rev-vdW-DF2": [0.8, 1.63, -2.1, 0.7, 2.7], "r²SCAN+rVV10": [0.99, 1.89, -4.8, -1.6, 0.7], "optB88-vdW": [0.78, 1.61, -1.8, 0.9, 2.8], "RPBE": [0.84, 1.67, -2.4, 0.4, 2.4], "bonds_at_the_saddle": "C–H 1.92 Å", "log10_prefactor": 15.1}, {"step": "CHC* → C2* + H*", "times": "2/5", "rev-vdW-DF2": [0.36, 0.9, 5.0, 6.5, 7.5], "r²SCAN+rVV10": [0.37, 0.98, 4.1, 5.8, 6.9], "optB88-vdW": [0.32, 0.86, 5.4, 6.8, 7.8], "RPBE": [0.36, 0.92, 4.8, 6.3, 7.4], "bonds_at_the_saddle": "C–H 1.86 Å", "log10_prefactor": 14.4}, {"step": "CHC* + CH* → CHCHC*", "times": "2/5", "rev-vdW-DF2": [-0.54, 0.82, 3.9, 5.4, 6.5], "r²SCAN+rVV10": [-0.48, 0.86, 3.4, 5.1, 6.2], "optB88-vdW": [-0.48, 0.84, 3.6, 5.2, 6.3], "RPBE": [-0.64, 0.81, 3.9, 5.5, 6.5], "bonds_at_the_saddle": "C–C 2.09 Å", "log10_prefactor": 12.6}, {"step": "CHCHC* + C2* → CCHCHCC*", "times": "2/5", "rev-vdW-DF2": [-0.45, 1.0, 1.9, 3.8, 5.1], "r²SCAN+rVV10": [-0.57, 1.06, 1.3, 3.3, 4.7], "optB88-vdW": [-0.47, 1.03, 1.6, 3.5, 4.9], "RPBE": [-0.48, 1.1, 0.9, 2.9, 4.4], "bonds_at_the_saddle": "C–C 2.10 Å", "log10_prefactor": 12.6}, {"step": "CCHCHCC* → cyclo[CCCCHCH]*", "times": "2/5", "rev-vdW-DF2": [-0.28, 0.64, 5.7, 6.8, 7.6], "r²SCAN+rVV10": [-0.16, 0.81, 3.8, 5.3, 6.4], "optB88-vdW": [-0.21, 0.66, 5.5, 6.6, 7.5], "RPBE": [-0.3, 0.59, 6.1, 7.2, 8.0], "bonds_at_the_saddle": "C–C 2.38 Å", "log10_prefactor": 12.4}, {"step": "2 H* → H2*", "times": "51/10", "values": "as above"}, {"step": "H2* → H2(g)", "times": "51/10", "values": "as above"}]}, "by_thermodynamics": {"about": "Each reactant's most favourable overall reaction by itself or with the film, whatever its rate, among the calculated solids and this network's gases, by rev-vdW-DF2's free energy at 300 °C.", "Zr(CH3O)(MeCp)2(CH3)": {"reaction": "54/13 ZrAl3(s) + Zr(CH3O)(MeCp)2(CH3)(g) → 1/3 Al2O3(s) + 2.949 Al4C3(s) + 67/13 ZrC(s) + 10 H2(g)", "electronic energy, and free energy at 200, 300 and 400 °C with each gas at 1 bar, in eV": {"rev-vdW-DF2": [-5.54, -12.14, -13.01, -13.91], "r²SCAN+rVV10": [-6.08, -12.68, -13.55, -14.45], "optB88-vdW": [-7.47, -14.07, -14.94, -15.84], "RPBE": [-0.17, -6.77, -7.64, -8.54]}, "agreement": "The functionals agree on the sign at 300 °C, where they differ by up to 7.30 eV, or 59% of its mean size."}, "AlI3": "none", "H2": "none"}, "decomposition_in_the_gas": {"method": "Single points in Gaussian bases in our DFT code, on PBE0-D3(BJ) structures, for the single steps that a search with the learned potential OrbMol-v2 found likeliest. Saddles have transition-state theory's rates, and bonds that break without one a ceiling, from rejoining at every collision. The rates are for 10 Pa of the vapour in 100 Pa of N2, and are forward ones alone, so less is lost where the products rejoin. Surfaces, chains and routes of several steps aren't counted, and can be far faster. Against 5 measured rates of silanes' and aluminium alkyls' eliminations at high pressure, the rates were off by a mean factor of 18.1 in ωB97M-V, 19.8 in PBE0-D3(BJ) and 86.0 in r²SCAN-D4. As free-energy barriers, in ωB97M-V, 8 differences between them of over 0.2 eV (0.68 on average) were 29% off, and 100% had the right sign. So ωB97M-V missed our pass mark (tenfold, with differences under 50% off and 85% right in sign). No transition metal's rate was checked, nor the slowing at low pressure. These rates aren't in the simulation.", "Zr(CH3O)(MeCp)2(CH3)": {"fastest_at_400_°C": "Zr(CH3O)(MeCp)2(CH3) → Zr(HCHO)(MeCp)2 + CH4", "log10 of the calculated channels' forward rate per second at 200, 300 and 400 °C": {"ωB97M-V": [-4.4, -1.5, 0.6], "PBE0-D3(BJ)": [-2.4, 0.2, 2.0], "r²SCAN-D4": [-1.9, 0.6, 2.4], "ωB97M(2)": [-3.8, -0.9, 1.0]}}, "AlI3": {"fastest_at_400_°C": "AlI3 → AlI2 + I", "log10 of a ceiling on the calculated channels' forward rate per second at 200, 300 and 400 °C": {"ωB97M-V": [-21.0, -15.3, -11.3], "PBE0-D3(BJ)": [-20.9, -15.2, -11.2], "r²SCAN-D4": [-20.4, -14.8, -10.9], "ωB97M(2)": [-22.0, -16.1, -12.0], "CCSD(T)": [-21.9, -16.1, -12.0]}, "notes_on_the_results": {"doubts": ["The splitting of Al2I6 isn't counted as decomposition. In ωB97M-V, 14.1% of the formula units in 10 Pa are single AlI3 at 100 °C, and 100% at 400 °C. The total lacks their reactions with each other, and the oligomers' own channels."]}}, "H2": {"fastest_at_400_°C": "H2 → 2 H", "log10 of a ceiling on the calculated channels' forward rate per second at 200, 300 and 400 °C": {"ωB97M-V": [-39.8, -31.6, -25.8], "PBE0-D3(BJ)": [-38.0, -30.1, -24.5], "r²SCAN-D4": [-39.4, -31.3, -25.6], "ωB97M(2)": [-39.8, -31.6, -25.8], "CCSD(T)": [-40.2, -31.9, -26.1]}}}}, "simulated_growth": {"about": "Simulated every 25 °C. Growth is the metal's atoms a nm² in the last cycle, and counts from 0.15. It's unlimited, as in chemical vapour deposition, if it's over 30 or if a dose of the precursor by itself still deposits over a quarter as much after 200 to 1,900 s of it, on the shared steps, which lack any traps or routes that this cycle's add. That deposit may then still be changing, by tenfold or more. What one reactant deposits otherwise is named at about that share, and etching is a net loss of the metal. Such rates assume an endless supply of gas. Self-limited growth needn't be saturated, since the cycle may clear the residues that stop a reactant by itself. A window is where growth is self-limited, the metal's share of the deposit is within 9 at.% of the film's, the precursor doesn't go on depositing with its residues, and no foreign solid is named. One is named only if it's favoured at the end of every dose (in unlimited growth, of the precursor's), among the elements and the incomplete set of compounds, nearly all binary, that were calculated. The face also has to hold over one atom a nm² of each of its foreign elements, even if only in whole ligands, so a solid may be favoured within a window too. Of several, the one that gains most for each of its atoms is named, though another may be more stable. All four functionals put every checked deposition from a halide, a carbonyl or RuO4 too far uphill, by about half of its enthalpy's mean size, so a lack of growth, or etching, may be false even where they agree.", "doubt": "The precursor's carbon has no sink in the model's main runs, so any that stays shuts the face, and limits the growth by assumption. A lack of deposition by the precursor alone, or a window's upper end, is therefore no sign that it's stable. In the other limit, if its carbon can also become graphite with no barrier, which may be too easy, the precursor alone still stops up to 650 °C in rev-vdW-DF2. Other residues, or fragments that don't reach bare C, can still shut the face, so that is no sign of stability either. In rev-vdW-DF2 at 350 to 400 °C a dose converts or removes nearly all of the main solid in the one layer within reach, so with a deeper reach it might go on. Near or below the simulated amounts of I*, DFT's layers rebuild the face or react, so their saturation is unsure, and a real face may go on reacting.", "rev-vdW-DF2": {"outcomes": {"50 to 275 °C": "no growth of ZrAl3, with solid ZrC favoured", "300 to 325 °C": "etching, with solid ZrC favoured", "350 to 500 °C": "etching, with solid C favoured; a dose converts or removes nearly all of the main solid within reach, so the amounts may depend on that assumed depth", "525 to 600 °C": "etching, with solid ZrC favoured; a dose converts or removes nearly all of the main solid within reach, so the amounts may depend on that assumed depth", "625 to 650 °C": "etching; a dose converts or removes nearly all of the main solid within reach, so the amounts may depend on that assumed depth"}, "°C": [100, 150, 200, 250, 300, 350, 400], "Zr in a cycle": [0, 0, -0.0058, -0.018, -0.38, -3.8, -3.8], "Al in a cycle": [-0.011, -0.017, -0.027, -0.055, -1.1, -11, -11], "Zr from the precursor alone, with no sink for its carbon": [0, 0, 0, 0, 0, 0, 0], "Zr from the precursor alone, if its residues can form solids, and its carbon graphite, with no barrier": [0, 0, 0, 0, 0, 0, 0], "still_changing_in_the_last_cycle": "150 to 175 °C", "where_the_film_loses_almost_only_Al,_which_can't_last": "100 to 125 °C", "C left in broken ligands by its first dose": [0.99, 6.4, 12, 13, 14, 14, 14], "at_275_°C_where_the_cycles_give_no_growth": {"left_on_each_nm2": {"I*": 4.0, "O*": 1.4, "Zr(cyclo[C(CH2)CHCHCHCH])*": 1.4, "cyclo[C(CH)CCCHCH]*": 0.98}}}, "r²SCAN+rVV10": {"outcomes": {"50 to 75 °C": "no growth of ZrAl3, with solid Al2O3 favoured", "100 to 400 °C": "no growth of ZrAl3, with solid ZrC favoured", "425 to 450 °C": "etching, with solid ZrC favoured", "475 °C": "etching, with solid ZrC favoured; a dose converts or removes nearly all of the main solid within reach, so the amounts may depend on that assumed depth", "500 to 600 °C": "etching, with solid C favoured; a dose converts or removes nearly all of the main solid within reach, so the amounts may depend on that assumed depth", "625 to 650 °C": "etching, with solid ZrC favoured; a dose converts or removes nearly all of the main solid within reach, so the amounts may depend on that assumed depth"}, "°C": [100, 150, 200, 250, 300, 350, 400], "Zr in a cycle": [0, 0, -0.0059, 0, 0, -0.013, -0.13], "Al in a cycle": [-0.0052, -0.018, -0.018, -0.033, -0.011, -0.039, -0.38], "Zr from the precursor alone, with no sink for its carbon": [0, 0, 0, 0, 0, 0, 0], "Zr from the precursor alone, if its residues can form solids, and its carbon graphite, with no barrier": [0, 0, 0, 0, 0, 0, 0], "still_changing_in_the_last_cycle": "175, 225 and 350 °C", "where_the_film_loses_almost_only_Al,_which_can't_last": "100 to 150 and 250 to 275 °C", "C left in broken ligands by its first dose": [0.73, 2.3, 9.3, 11, 15, 14, 14], "at_400_°C_where_the_cycles_give_no_growth": {"left_on_each_nm2": {"O*": 2.5, "Zr(cyclo[C(CH2)CHCHCHCH])*": 2.5, "I*": 2.1, "Al*": 0.23}}}, "optB88-vdW": {"outcomes": {"50 to 250 °C": "no growth of ZrAl3, with solid ZrC favoured", "275 to 300 °C": "etching, with solid ZrC favoured", "325 °C": "etching, with solid C favoured; a dose converts or removes nearly all of the main solid within reach, so the amounts may depend on that assumed depth", "350 °C": "etching, with solid ZrC favoured; a dose converts or removes nearly all of the main solid within reach, so the amounts may depend on that assumed depth", "375 to 525 °C": "etching, with solid C favoured; a dose converts or removes nearly all of the main solid within reach, so the amounts may depend on that assumed depth", "550 to 650 °C": "etching; a dose converts or removes nearly all of the main solid within reach, so the amounts may depend on that assumed depth"}, "°C": [100, 150, 200, 250, 300, 350, 400], "Zr in a cycle": [0, -0.029, -0.061, -0.12, -2.0, -3.8, -3.8], "Al in a cycle": [-0.015, -0.087, -0.18, -0.37, -5.9, -11, -11], "Zr from the precursor alone, with no sink for its carbon": [0, 0, 0, 0, 0, 0, 0], "Zr from the precursor alone, if its residues can form solids, and its carbon graphite, with no barrier": [0, 0, 0, 0, 0, 0, 0], "still_changing_in_the_last_cycle": "75 °C", "C left in broken ligands by its first dose": [0.38, 2.5, 9.0, 12, 15, 15, 14], "at_250_°C_where_the_cycles_give_no_growth": {"left_on_each_nm2": {"I*": 4.0, "O*": 1.6, "Zr(cyclo[C(CH2)CHCHCHCH])*": 1.3, "cyclo[C(CH)CCCHCH]*": 0.82}}}, "RPBE": {"outcomes": {"50 to 225 °C": "no growth of ZrAl3", "250 to 275 °C": "etching", "300 to 650 °C": "etching; a dose converts or removes nearly all of the main solid within reach, so the amounts may depend on that assumed depth"}, "°C": [100, 150, 200, 250, 300, 350, 400], "Zr in a cycle": [0, 0, -0.018, -0.43, -3.8, -3.8, -3.8], "Al in a cycle": [0, -0.008, -0.053, -1.3, -11, -11, -11], "Zr from the precursor alone, with no sink for its carbon": [0, 0, 0, 0, 0, 0, 0], "Zr from the precursor alone, if its residues can form solids, and its carbon graphite, with no barrier": [0, 0, 0, 0, 0, 0, 0], "where_the_film_loses_almost_only_Al,_which_can't_last": "125 to 150 °C", "C left in broken ligands by its first dose": [0, 0, 0, 0, 0, 0, 0], "at_225_°C_where_the_cycles_give_no_growth": {"left_on_each_nm2": {"I*": 2.0}}}, "rev-vdW-DF2, if every adsorbate crowds every other": {"50 °C": "no growth of ZrAl3, with solid ZrI3 favoured", "75 to 275 °C": "no growth of ZrAl3, with solid ZrC favoured", "300 to 350 °C": "etching, with solid ZrC favoured", "375 to 575 °C": "etching, with solid ZrC favoured; a dose converts or removes nearly all of the main solid within reach, so the amounts may depend on that assumed depth", "600 °C": "etching, with solid ZrC favoured; a dose converts or removes nearly all of the main solid within reach, so the amounts may depend on that assumed depth; the precursor by itself deposits more if its residues can form ZrC", "625 to 650 °C": "etching; a dose converts or removes nearly all of the main solid within reach, so the amounts may depend on that assumed depth; the precursor by itself deposits more if its residues can form ZrC"}, "rev-vdW-DF2, if a metal atom can join or leave the film with one halogen, as at a kink": {"50 to 175 °C": "no growth of ZrAl3, with solid ZrC favoured", "200 to 225 °C": "no growth of ZrAl3, with solid C favoured", "250 to 275 °C": "etching, with solid ZrC favoured", "300 to 600 °C": "etching, with solid C favoured; a dose converts or removes nearly all of the main solid within reach, so the amounts may depend on that assumed depth", "625 to 650 °C": "etching; a dose converts or removes nearly all of the main solid within reach, so the amounts may depend on that assumed depth"}}, "one_simulated_cycle": {"about": "Cycle 100 of rev-vdW-DF2's simulation at 400 °C, on each nm². Only the largest amounts are given.", "doses": [{"dose": "Zr(CH3O)(MeCp)2(CH3)", "gases_given_off_less_taken_up": {"AlI(g)": 0.61, "AlI3(g)": 0.36, "ZrI4(g)": 0.23}, "left_after_its_purge": {"O*": 2.5, "Zr(cyclo[C(CH2)CHCHCHCH])*": 2.5, "I*": 2.0, "Al*": 0.12}, "change_in_solids": {"ZrAl3(s)": -0.61, "ZrAl2(s)": 0.32, "Zr2Al3(s)": 0.027}}, {"dose": "AlI3", "gases_given_off_less_taken_up": {"AlI(g)": 25, "AlI3(g)": -15, "ZrI4(g)": 3.5, "I2(g)": 0.6, "I(g)": 0.093}, "left_after_its_purge": {"I*": 5.8, "O*": 2.5, "Zr(cyclo[C(CH2)CHCHCHCH])*": 2.5}, "change_in_solids": {"ZrAl3(s)": -3.1, "ZrAl2(s)": -0.32, "Zr2Al3(s)": -0.027}}, {"dose": "H2", "gases_given_off_less_taken_up": {"HI(g)": 0.98, "H2(g)": -0.49, "I2(g)": 0.086, "I(g)": 0.03}, "left_after_its_purge": {"I*": 4.7, "O*": 2.5, "Zr(cyclo[C(CH2)CHCHCHCH])*": 2.5}, "change_in_solids": {}}]}, "simulated_window_up_to_400_°C": {"rev-vdW-DF2": "none", "r²SCAN+rVV10": "none", "optB88-vdW": "none", "RPBE": "none", "agreement": "No functional has one.", "rev-vdW-DF2, if every adsorbate crowds every other": "none", "rev-vdW-DF2, if the steps whose tops weren't found have no barrier": "none", "rev-vdW-DF2, if a metal atom can join or leave the film with one halogen, as at a kink": "none"}}